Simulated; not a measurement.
{"formula": "CaIrP", "space_group": "P2_13", "property": "orbital make-up of the electronic states", "method": {"name": "r²SCAN, with Löwdin's projections of the states", "program": "our DFT code", "known_error": "In our tests on 61 crystals, our DFT code and VASP agreed within 0.05 eV on a centre and 1 point on a share nine times in ten, but another choice of orbitals often changes a share by 10 to 60% of itself, and typically moves a centre by 0.1 eV, or by 0.3 for an early metal's d and 0.7 for a metal's p."}, "notes": ["Our DFT code projects the states on free atoms' orbitals, made orthogonal by Löwdin's method, and our own script averages over energy, so counts and shares are approximate.", "A shell's centre is the mean energy of the middle 80% of its filled states, over all its element's atoms, and its marks are the means around their 10% and 90% points. Its count includes its share of the bonds, so a formally empty shell has one too.", "Energies are from the Fermi level, and states are counted down to −12 eV, or −17 for P 3p. A shell may have gaps between its marks, so its centre is a mean and needn't be a level. Weight in a distant band can pull a mark far out, and the centre too.", "Densities of states are of both spins, and are converged to about 5%, except beside narrow peaks and in dips. Those at the Fermi level are averaged over about 0.1 eV, so beside a steep edge they take in its tail.", "The rest of the states lies in shells that aren't named, such as most elements' outer s, or in no orbital, as between the atoms. Most metals' empty p shells aren't projected on, so their neighbours' counts and shares take in part of that weight.", "The empty d shell of Ca is projected on for the shares, and not for the counts.", "The d shell of Ca is wide enough to take in part of the neighbours' states, so its weight at the Fermi level can be too high.", "These states are calculated without spin–orbit coupling, which would split Ir 5d."], "structure": {"cell": {"a": 6.184}, "sites": [["Ca", "4a", 0.111, 0.111, 0.111], ["Ir", "4a", 0.4166, 0.4166, 0.4166], ["P", "4a", 0.8307, 0.8307, 0.8307]], "relaxed_in": "r²SCAN", "starting_structure": "a calculated one from the Alexandria database"}, "values": {"filled_shells": {"Ir 5d": {"electrons_per_atom": 8.3, "centre_eV": -2.97, "lower_mark_eV": -5.6, "upper_mark_eV": -1.2}, "P 3p": {"electrons_per_atom": 3.9, "centre_eV": -4.44, "lower_mark_eV": -6.3, "upper_mark_eV": -1.0}}, "states_at_the_fermi_level_per_eV_per_atom": 0.19, "mean_states_per_eV_per_atom_in_ranges_from_the_fermi_level": {"−1.5 to 0 eV": 0.51, "−0.3 to 0 eV": 0.25, "0 to 0.3 eV": 0.17, "0 to 1.5 eV": 0.3}, "shares_at_the_fermi_level_percent": {"Ir 5d": 36, "P 3p": 29, "Ca 3d": 22, "the rest": 13}, "states_at_the_fermi_level_per_eV_per_atom_of_its_element": {"Ca 3d": 0.13, "Ir 5d": 0.21, "P 3p": 0.16}}, "ground_state": {"method": "r²SCAN", "program": "our DFT code", "energy_above_hull_meV_per_atom": 0, "magnetic_order": "none"}, "notes_on_the_results": {"notes": ["Within 1.5 eV of the Fermi level the density of states, per eV and atom and averaged over about 0.1 eV, is highest (0.98) at the lower end of that range. Within 1.5 eV of the Fermi level it is lowest (0.16) at +0.25 eV."]}, "run_times": {"this_property": ["Our DFT code, r²SCAN single point with density of states, 2 runs (12 atoms, 6×6×6 k-mesh, 11×11×11 k-mesh for the density of states): 21 s each on 16 vCPUs (AMD EPYC).", "Of these, the runs added for the analysis of the shells (methods run: r²SCAN) used 5.6 vCPU-minutes.", "Of these, the runs added for the analysis of the Fermi level (methods run: r²SCAN) used 5.6 vCPU-minutes.", "A calculation may also rest on runs that weren't added for it."]}}